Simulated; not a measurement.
{"formula": "TiSnO4", "space_group": "Cm", "property": "Seebeck coefficient against doping and temperature", "of": {"carriers": "electrons"}, "method": {"name": "Boltzmann equation at a constant relaxation time, on r²SCAN's bands with spin–orbit coupling", "program": "The DFT code and BoltzTraP2 26.3.1"}, "notes": ["BoltzTraP2 interpolated the bands from 103 k-points that symmetry leaves distinct, and misses further points near the edges by about 1 meV.", "Each mass is that of one parabolic band with as many electrons and the same conductivity or Seebeck coefficient.", "The values without an axis are for grains of all orientations side by side. In so low a symmetry the axes are the conductivity's principal ones, which are found anew at each doping and temperature.", "While one sign of carrier conducts, the coefficient depends on how the relaxation time changes with energy, and not on its length. The second set of values has scattering in proportion to the density of states, which in doped crystals missed measurements by more, nearly always falling short, and sometimes had the wrong sign.", "The highest power factor is sought among the dopings of 10¹⁷ to 10²¹ per cm³ that give the coefficient the carriers' own sign, and leave the Fermi level within 0.5 eV of the gap.", "Doping only moves the Fermi level in the static crystal's bands, which is crude at 10²¹ per cm³. Phonon drag and polarons are left out, and whether the crystal can be so doped or so heated isn't calculated.", "The remaining notes are on the crystal's structure and ground state.", "The gap in r²SCAN is typically 20 to 30% too narrow, by our tests."], "caution": "Some of these results are doubtful; see the notes after them.", "structure": {"cell": {"a": 9.078, "b": 6.603, "c": 7.346, "beta": 112.33}, "sites": [["Ti", "2a", 0, 0, 0], ["Ti", "2a", 0.02, 0, 0.5073], ["Ti", "2a", 0.3414, 0, 0.8175], ["Sn", "2a", 0.343, 0, 0.317], ["Sn", "2a", 0.6761, 0, 0.1499], ["Sn", "2a", 0.6811, 0, 0.6532], ["O", "2a", 0.1153, 0, 0.7772], ["O", "2a", 0.2446, 0, 0.5303], ["O", "2a", 0.4383, 0, 0.1052], ["O", "2a", 0.5667, 0, 0.8463], ["O", "2a", 0.7909, 0, 0.4534], ["O", "2a", 0.9136, 0, 0.1893], ["O", "4b", 0.0144, 0.297, 0.4802], ["O", "4b", 0.1692, 0.1922, 0.1442], ["O", "4b", 0.351, 0.3019, 0.829]], "relaxed_in": "r²SCAN", "starting_structure": "a calculated one from the Materials Project"}, "values": {"net_doping_per_cm3": [1e+18, 1e+19, 1e+20, 1e+21], "seebeck_coefficient_microvolt_per_K": {"300 K": [-538, -341, -161, -56], "600 K": [-642, -444, -253, -99], "900 K": [-702, -504, -309, -133]}, "seebeck_coefficient_with_scattering_by_density_of_states_microvolt_per_K": {"300 K": [-476, -280, -106, -8], "600 K": [-569, -371, -180, -28], "900 K": [-627, -429, -234, -59]}, "seebeck_coefficient_by_axis_microvolt_per_K": {"best conducting": {"300 K": [-544, -348, -168, -61], "600 K": [-651, -454, -262, -104], "900 K": [-710, -512, -316, -136]}, "second": {"300 K": [-532, -336, -155, -54], "600 K": [-635, -437, -247, -101], "900 K": [-700, -502, -307, -135]}, "third": {"300 K": [-533, -336, -156, -44], "600 K": [-630, -432, -240, -84], "900 K": [-689, -491, -296, -120]}}, "conductivity_over_relaxation_time_1e18_per_ohm_m_s": {"300 K": [0.019, 0.19, 1.8, 13], "600 K": [0.015, 0.15, 1.5, 11], "900 K": [0.012, 0.12, 1.1, 8.9]}, "conductivity_over_relaxation_time_by_axis_1e18_per_ohm_m_s": {"best conducting": {"300 K": [0.025, 0.25, 2.4, 20], "600 K": [0.022, 0.22, 2.2, 18], "900 K": [0.018, 0.18, 1.7, 14]}, "second": {"300 K": [0.017, 0.17, 1.5, 9.9], "600 K": [0.013, 0.13, 1.2, 8.9], "900 K": [0.0098, 0.097, 0.94, 7.2]}, "third": {"300 K": [0.014, 0.14, 1.3, 8.3], "600 K": [0.011, 0.11, 1.0, 7.0], "900 K": [0.008, 0.079, 0.76, 5.5]}}, "fermi_level_above_the_conduction_band_bottom_eV": {"300 K": [-0.1, -0.04, 0.04, 0.2], "600 K": [-0.26, -0.14, -0.01, 0.17], "900 K": [-0.45, -0.27, -0.09, 0.13]}, "conductivity_mass_in_electron_masses": {"300 K": [1.5, 1.5, 1.6, 2.2], "600 K": [1.8, 1.8, 1.9, 2.5], "900 K": [2.4, 2.4, 2.5, 3.2]}, "seebeck_mass_in_electron_masses": {"300 K": [1.4, 1.4, 1.5, 1.9], "600 K": [1.6, 1.6, 1.6, 1.8], "900 K": [1.7, 1.7, 1.7, 1.7]}, "highest_power_factor_over_relaxation_time_1e10_W_per_m_K2_s": {"300 K": 4.7, "600 K": 12, "900 K": 17}, "doping_at_that_power_factor_per_cm3": {"300 K": 2e+20, "600 K": 4e+20, "900 K": 6e+20}, "seebeck_coefficient_at_that_power_factor_microvolt_per_K": {"300 K": -129, "600 K": -146, "900 K": -171}, "gap_of_these_bands_eV": 2.43}, "ground_state": {"method": "r²SCAN", "program": "dft", "energy_above_hull_meV_per_atom": 34, "magnetic_order": "none"}, "notes_on_the_results": {"notes": ["The bands have a gap of 2.43 eV, against a gap of 2.43 eV without spin–orbit coupling.", "Within 0.3 eV of their bottom, the conduction bands have minima at Γ (one valley).", "The remaining notes are on the crystal's structure and ground state.", "Another structure of this formula, one from the Materials Project in space group Cmmm, lies 9 meV per atom below the crystal."], "on_the_method": {"known_error": "In our only tests with gaps over 1 eV in r²SCAN, on three oxides and TiCoSb, whose gaps reach 2.2 eV, it fell short of all 14 measured coefficients, typically by a third."}}, "run_times": {"this_property": ["r²SCAN+SOC single point with band energies, 2 runs (18 atoms, 48 k-points): 49 s (bands at 57 k-points) and 53 s (bands at 70 k-points) on 16 vCPUs (AMD EPYC).", "BoltzTraP2, band interpolation and Boltzmann transport (18 atoms, 32 bands, 103 irreducible k-points): 10 s on 4 vCPUs (AMD EPYC).", "BoltzTraP2, band interpolation and search for valleys (18 atoms, 32 bands, 103 irreducible k-points): 3 s on 4 vCPUs (AMD EPYC).", "Together these used 28 vCPU-minutes."]}}